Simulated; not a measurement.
{"formula": "BaNi(PO4)2", "space_group": "C2/m", "property": "relaxed structure and formation energy", "method": {"name": "r²SCAN+U (U = 2.4 eV on Ni)", "program": "dft", "known_error": "On oxides and halides with a U in our tests, it missed measured formation enthalpies by 0.03 eV per atom and volumes by 1% on average. Its competing phases and elements may have used any of our builds. Put on one zero, their energies agreed within 0.13 meV per atom in nine of ten, but about one magnetic run in fifty ended in another state."}, "notes": ["A learned potential took the relaxation's first steps, and DFT finished it. No distortion of lower symmetry was looked for, except any that an order of spins or orbitals brings, so the crystal may be unstable against one.", "The hull is built from a list of measured and predicted phases of these elements, in the same method. Most of those were relaxed by a learned potential and then loosely by DFT, which in a few left the potential's cell as it was.", "The energies of the metals with a U, and of O₂, F₂ and Cl₂, each have a shift that is fitted to measured formation enthalpies.", "A label such as O1 counts that element's sites, in the structure's order.", "The formation energy is relative to bcc Ba, Ni's fitted energy, black P (measured enthalpies usually start from red P or else from white P, which lies higher) and O₂'s fitted energy.", "Our list of phases has no other structure of this formula, so none was compared.", "In a compound of low-spin Fe, Co or Ni without moments, the gap in r²SCAN+U can be too wide as well as too narrow."], "caution": "Some of these results are doubtful; see the notes after them.", "values": {"formation_energy_eV_per_atom": -2.277, "energy_above_hull_meV_per_atom": 127, "band_gap_eV": 0.99, "gap_is_direct": false, "least_direct_gap_eV": 1.22, "density_g_per_cm3": 4.22, "volume_Å3_per_atom": 12.66, "magnetic_order": "none", "kind_of_order_is_decided_in_this_method": false, "dimensions_of_bonding": 3, "is_polar": false, "nearest_neighbours_Å": {"P–O": 1.52, "Ni–O": 1.83, "Ba–O": 2.77}, "neighbours": {"Ba": "10 O (2 at 2.77, 4 at 2.78 and 4 at 3.03 Å)", "Ni": "6 O (2 at 1.83 and 4 at 1.88 Å) [NiO₆ octahedron, angles 87 to 93°]", "P": "4 O (2 at 1.52 and 2 at 1.57 Å)", "O1": "1 P at 1.52 Å and 1 Ni at 1.83 Å (P–O–Ni 137°)", "O2": "1 P at 1.52 Å and 3 Ba (1 at 2.77 and 2 at 3.03 Å)", "O3": "1 P at 1.57 Å, 1 Ni at 1.88 Å (P–O–Ni 131°) and 1 Ba at 2.78 Å"}, "shortest_distances_of_other_pairs_Å": {"Ba–Ni": 3.82}, "lowest_mixture_of_other_formulas": [{"formula": "BaNiP2O7", "space_group": "P-1", "share_of_atoms": 0.917, "formation_energy_eV_per_atom": -2.622, "structure_is_from": "the Materials Project"}, {"formula": "O2", "share_of_atoms": 0.083}], "energy_above_that_mixture_meV_per_atom": 127}, "structure": {"cell": {"a": 7.827, "b": 5.102, "c": 7.645, "beta": 95.51}, "sites": [["Ba", "2a", 0, 0, 0], ["Ni", "2c", 0, 0, 0.5], ["P", "4i", 0.3724, 0, 0.688], ["O", "4i", 0.2349, 0, 0.5337], ["O", "4i", 0.3196, 0, 0.874], ["O", "8j", 0.0106, 0.2527, 0.3233]], "relaxed_in": "r²SCAN+U (U = 2.4 eV on Ni)", "before_relaxation": {"source": "a calculated one from the Alexandria database", "space_group": "C2/m", "cell": {"a": 8.232, "b": 5.279, "c": 7.882, "beta": 94.68}, "sites": [["Ba", "2a", 0, 0, 0], ["Ni", "2c", 0, 0, 0.5], ["P", "4i", 0.3735, 0, 0.7036], ["O", "4i", 0.2411, 0, 0.5529], ["O", "4i", 0.3113, 0, 0.8828], ["O", "8j", 0.0198, 0.2595, 0.3108]]}}, "notes_on_the_results": {"notes": ["Through its 10 O, Ba shares edges with 6 Ba, 2 Ni and 4 P, and corners with 2 P. Through its 6 O, Ni shares edges with 2 Ba, and corners with 6 P. Through its 4 O, P shares edges with 2 Ba, and corners with 1 Ba and 3 Ni.", "A rougher run with a net moment of 2 μB held in the primitive cell lay 41 meV per atom lower, so a state with moments probably lies lower. In the run that had moments, the largest on an atom was 1.56 μB.", "This is the lowest state found from 13 collinear starts. With the two compared states relaxed and with the full k-points, this state lies 396 meV per Ni below parallel spins.", "Occupations of the d shells' natural orbitals, out of 1 for each spin, with U = 2.4 eV on Ni: Ni, 1.00 × 3, 0.52, 0.49 in both spins.", "The band gap is indirect, from the zone-boundary point k = (1, 0, 0) to the zone-boundary point k = (0.5, 0.5, 0). The least direct gap lies at Γ. Here k is in the reciprocal axes of the conventional cell."]}, "run_times": {"relaxation_and_ground_state": ["The learned potential PET-OMat, first guess at the structure, which DFT may not use (12 atoms): 13 s on 4 vCPUs (AMD EPYC).", "r²SCAN+U single point, 4 runs (12 atoms): from 14 s to 23 s (both of those: 48 k-points, spin-polarised) on 4 vCPUs (AMD EPYC), summing to 72 s.", "r²SCAN+U single point, 20 runs (spin-polarised): from 10 s (12 atoms, 196 k-points, light settings) to 57 s (48 atoms, 60 k-points, light settings) on 16 vCPUs (AMD EPYC), summing to 6.1 min.", "r²SCAN+U search for the lowest filling of the orbitals (12 atoms, 18 k-points, spin-polarised, light settings): 38 s on 4 vCPUs (AMD EPYC).", "r²SCAN+U relaxation, 2 runs (12 atoms): 26 s (256 k-points, 8 steps) and 35 s (240 k-points, spin-polarised, 7 steps) on 16 vCPUs (AMD EPYC).", "r²SCAN+U single point with band energies, 2 runs (12 atoms, 256 k-points): 11 s (bands at 229 k-points) and 13 s (bands at 52 k-points) on 16 vCPUs (AMD EPYC).", "Together these used 2.1 vCPU-hours."]}}